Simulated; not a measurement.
{"formula": "NaAsS2", "space_group": "P2_1/c", "property": "infrared spectrum", "method": {"name": "r²SCAN, from the harmonic vibrations at Γ and the Born charges", "program": "dft", "known_error": "In our tests of r²SCAN on 200 measured infrared and Raman lines of 41 crystals, half of the frequencies were within 1.6% and nine in ten within 7%, soft ones worst, but no intensity was compared with a measurement."}, "notes": ["By symmetry, the optical modes are 12Ag + 12Bg, seen in Raman spectra alone; and 11Au + 10Bu, seen in infrared spectra alone.", "Only a few kinds of bond are examined in naming a mode's motion, so it may also stretch others.", "The lines are at their harmonic, transverse frequencies. Stability away from Γ wasn't calculated. Intensities are areas, averaged over directions and for a mole of the formula as it's written. A relative one has the largest as 100, and is null where symmetry forbids the line. Brackets give the direction of the field that is absorbed. Only the main shares of the kinetic energy are given.", "The remaining notes are on the crystal's structure and ground state.", "The gap in r²SCAN is typically 20 to 30% too narrow, by our tests."], "values": {"infrared_active_lines": 21, "strongest_line_cm-1": 263, "its_intensity_km_per_mol": 314, "total_intensity_km_per_mol": 983, "highest_polar_longitudinal_frequency_cm-1": 430, "lines": [{"frequency_cm-1": 27, "symmetry": "Ag", "relative_intensity": null, "raman_active": true, "kinetic_energy": "As 47%, S 41%"}, {"frequency_cm-1": 35, "symmetry": "Ag", "relative_intensity": null, "raman_active": true, "kinetic_energy": "As 55%, S 37%"}, {"frequency_cm-1": 56, "symmetry": "Au (∥ b)", "relative_intensity": 0, "raman_active": false, "kinetic_energy": "S 44%, As 28%, Na 28%"}, {"frequency_cm-1": 59, "symmetry": "Bg", "relative_intensity": null, "raman_active": true, "kinetic_energy": "As 61%, S 37%"}, {"frequency_cm-1": 81, "symmetry": "Bg", "relative_intensity": null, "raman_active": true, "kinetic_energy": "As 57%, S 38%"}, {"frequency_cm-1": 85, "symmetry": "Ag", "relative_intensity": null, "raman_active": true, "kinetic_energy": "As 45%, S 39%, Na 16%"}, {"frequency_cm-1": 86, "symmetry": "Au (∥ b)", "relative_intensity": 0, "raman_active": false, "kinetic_energy": "S 49%, Na 37%"}, {"frequency_cm-1": 94, "symmetry": "Bu (⊥ b)", "relative_intensity": 3, "raman_active": false, "kinetic_energy": "S 52%, Na 28%, As 20%"}, {"frequency_cm-1": 96, "symmetry": "Ag", "relative_intensity": null, "raman_active": true, "kinetic_energy": "S 53%, Na 38%"}, {"frequency_cm-1": 97, "symmetry": "Bg", "relative_intensity": null, "raman_active": true, "kinetic_energy": "Na 57%, S 38%"}, {"frequency_cm-1": 104, "symmetry": "Au (∥ b)", "relative_intensity": 0, "raman_active": false, "kinetic_energy": "As 51%, S 27%, Na 22%"}, {"frequency_cm-1": 107, "symmetry": "Bg", "relative_intensity": null, "raman_active": true, "kinetic_energy": "Na 42%, S 34%, As 24%"}, {"frequency_cm-1": 110, "symmetry": "Bu (⊥ b)", "relative_intensity": 0, "raman_active": false, "kinetic_energy": "As 60%, S 34%"}, {"frequency_cm-1": 120, "symmetry": "Ag", "relative_intensity": null, "raman_active": true, "kinetic_energy": "Na 57%, S 25%, As 18%"}, {"frequency_cm-1": 122, "symmetry": "Au (∥ b)", "relative_intensity": 3, "raman_active": false, "kinetic_energy": "Na 73%, S 17%"}, {"frequency_cm-1": 127, "symmetry": "Bu (⊥ b)", "relative_intensity": 7, "raman_active": false, "kinetic_energy": "Na 66%, As 18%, S 16%"}, {"frequency_cm-1": 141, "symmetry": "Ag", "relative_intensity": null, "raman_active": true, "kinetic_energy": "Na 73%"}, {"frequency_cm-1": 143, "symmetry": "Bg", "relative_intensity": null, "raman_active": true, "kinetic_energy": "Na 59%, S 31%"}, {"frequency_cm-1": 145, "symmetry": "Bu (⊥ b)", "relative_intensity": 0, "raman_active": false, "kinetic_energy": "Na 54%, S 43%"}, {"frequency_cm-1": 154, "symmetry": "Bg", "relative_intensity": null, "raman_active": true, "kinetic_energy": "Na 61%, S 21%, As 18%"}, {"frequency_cm-1": 155, "symmetry": "Au (∥ b)", "relative_intensity": 5, "raman_active": false, "kinetic_energy": "As 36%, Na 32%, S 31%"}, {"frequency_cm-1": 170, "symmetry": "Bu (⊥ b)", "relative_intensity": 16, "raman_active": false, "kinetic_energy": "Na 71%, S 27%"}, {"frequency_cm-1": 172, "symmetry": "Bg", "relative_intensity": null, "raman_active": true, "kinetic_energy": "S 44%, As 37%, Na 19%"}, {"frequency_cm-1": 175, "symmetry": "Ag", "relative_intensity": null, "raman_active": true, "kinetic_energy": "S 49%, Na 44%"}, {"frequency_cm-1": 180, "symmetry": "Au (∥ b)", "relative_intensity": 4, "raman_active": false, "kinetic_energy": "Na 38%, S 36%, As 26%"}, {"frequency_cm-1": 199, "symmetry": "Bg", "relative_intensity": null, "raman_active": true, "kinetic_energy": "S 67%, Na 25%"}, {"frequency_cm-1": 202, "symmetry": "Au (∥ b)", "relative_intensity": 8, "raman_active": false, "kinetic_energy": "S 67%, Na 28%"}, {"frequency_cm-1": 219, "symmetry": "Bu (⊥ b)", "relative_intensity": 5, "raman_active": false, "kinetic_energy": "S 63%, Na 29%"}, {"frequency_cm-1": 221, "symmetry": "Ag", "relative_intensity": null, "raman_active": true, "kinetic_energy": "S 62%, Na 32%"}, {"frequency_cm-1": 234, "symmetry": "Bu (⊥ b)", "relative_intensity": 26, "raman_active": false, "kinetic_energy": "S 66%, Na 18%, As 17%"}, {"frequency_cm-1": 237, "symmetry": "Ag", "relative_intensity": null, "raman_active": true, "kinetic_energy": "S 64%, Na 20%, As 17%"}, {"frequency_cm-1": 240, "symmetry": "Au (∥ b)", "relative_intensity": 1, "raman_active": false, "kinetic_energy": "S 64%, Na 26%"}, {"frequency_cm-1": 242, "symmetry": "Bg", "relative_intensity": null, "raman_active": true, "kinetic_energy": "S 64%, Na 26%"}, {"frequency_cm-1": 262, "symmetry": "Ag", "relative_intensity": null, "raman_active": true, "kinetic_energy": "S 74%, As 26%", "motion": "stretches As–S"}, {"frequency_cm-1": 263, "symmetry": "Bu (⊥ b)", "relative_intensity": 100, "raman_active": false, "kinetic_energy": "S 74%, As 26%", "motion": "stretches As–S"}, {"frequency_cm-1": 276, "symmetry": "Ag", "relative_intensity": null, "raman_active": true, "kinetic_energy": "S 72%, As 27%", "motion": "stretches As–S"}, {"frequency_cm-1": 288, "symmetry": "Au (∥ b)", "relative_intensity": 17, "raman_active": false, "kinetic_energy": "S 81%, As 19%", "motion": "stretches As–S"}, {"frequency_cm-1": 289, "symmetry": "Bu (⊥ b)", "relative_intensity": 15, "raman_active": false, "kinetic_energy": "S 73%, As 26%", "motion": "stretches As–S"}, {"frequency_cm-1": 295, "symmetry": "Bg", "relative_intensity": null, "raman_active": true, "kinetic_energy": "S 85%", "motion": "stretches As–S"}, {"frequency_cm-1": 316, "symmetry": "Au (∥ b)", "relative_intensity": 38, "raman_active": false, "kinetic_energy": "S 70%, As 29%", "motion": "stretches As–S"}, {"frequency_cm-1": 340, "symmetry": "Bg", "relative_intensity": null, "raman_active": true, "kinetic_energy": "S 68%, As 31%", "motion": "stretches As–S"}, {"frequency_cm-1": 396, "symmetry": "Au (∥ b)", "relative_intensity": 0, "raman_active": false, "kinetic_energy": "S 74%, As 26%", "motion": "stretches As–S"}, {"frequency_cm-1": 400, "symmetry": "Bu (⊥ b)", "relative_intensity": 61, "raman_active": false, "kinetic_energy": "S 72%, As 28%", "motion": "stretches As–S"}, {"frequency_cm-1": 403, "symmetry": "Bg", "relative_intensity": null, "raman_active": true, "kinetic_energy": "S 74%, As 26%", "motion": "stretches As–S"}, {"frequency_cm-1": 412, "symmetry": "Ag", "relative_intensity": null, "raman_active": true, "kinetic_energy": "S 71%, As 29%", "motion": "stretches As–S"}]}, "structure": {"cell": {"a": 5.855, "b": 11.526, "c": 5.608, "beta": 90.65}, "sites": [["Na", "4e", -0.0013, 0.1248, 0.2631], ["As", "4e", 0.4423, 0.1444, 0.7499], ["S", "4e", 0.0725, 0.1258, 0.7644], ["S", "4e", 0.4942, 0.6606, 0.1605]], "relaxed_in": "r²SCAN", "starting_structure": "a measured one from the Crystallography Open Database"}, "ground_state": {"method": "r²SCAN", "program": "dft", "energy_above_hull_meV_per_atom": 0, "magnetic_order": "none"}, "notes_on_the_results": {"notes": ["The Born charges, as means over directions and each element's atoms, are 1.12 for Na, 2.04 for As and −1.58 for S. A line's dipole needn't follow from the mean Born charges, since their principal values run from 0.88 to 2.72 for As and from −3.16 to −0.67 for S."]}, "run_times": {"this_property": ["r²SCAN DFPT Γ-point phonons, permittivity and Born charges with their ground state (16 atoms, 48 k-points, further k-points of its own for the field's response): 2.3 min on 16 vCPUs (Intel Xeon)."]}}